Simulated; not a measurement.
{"material": "amorphous SiO₂/largely crystalline HfO₂ with an oxide layer of 50% V and 50% Y, at 3.6×10¹⁴ cations/cm²", "family": "thinner and thicker dipole layers between amorphous silica and largely crystalline hafnia", "design": {"dopant": "V", "codopant": "Y", "share": 50, "cations": 4}, "added_cations_1e14_per_cm2": {"V": 1.81, "Y": 1.81}, "method": "Learned potentials made this structure. NEP89 quenched the two films, and PET-MAD relaxed them, and then, with every mass set to 25 u, melted the middle of the stack at 5000 K, held it at 3200 K for 4.5 ps, cooled it to 1400 K in 9 ps and then to 100 K, and relaxed it. r²SCAN at 500 eV (PAW, Γ point, dipole correction) then relaxed it for up to 12 steps, towards 0.12 eV/Å. Atoms tagged 0 stayed where the potentials put them, and those tagged 2 moved as one body. The undoped stacks' and crystalline oxides' values were calculated beforehand in the DFT code, with the same PAW files. A threshold shift is the vacuum step of a blank, which is the same stack with a layer of HfO₂, less this stack's. The blank's layer has as many cations as this one. What HSE06 adds to the blank is taken from a blank with eight. No cell was tested for whether bonds still join the silica to the hafnia.", "check_against_measurements": "At this dose the method failed its check. With La, Al and Y, mean shifts from the blank were 0.165 V off, where predicting no shift gives 0.166, though the three came out in the measured order. From the stack with no layer, which wasn't the check's zero, they were 0.05 V off. The measured values were interpolated or scaled from other doses, and the other elements and quantities are unchecked at this one. No measured shift was compared for V. Measured with Y alone, in other stacks: −0.14 V for 0.1 nm of its oxide, and −0.22 V for 0.7 nm (Zheng et al., IEEE Transactions on Electron Devices, 2022).", "limits": "There is no silicon channel, gate metal or fixed charge, and the layer was put at the interface by hand. The potentials have no explicit long-range electrostatics. PET-MAD's energies favour large dipoles more than r²SCAN's do, so it probably exaggerates differences between layers. The slab's free faces can set its gap. The melt's height is fixed by an assumed volume for each oxide, which the added thickness mostly repeats.", "note": "This is one small glass. Its step scatters from glass to glass by 0.6 to 1.2 V, depending on the layer, so only the mean of many is a prediction. A state's shares are as the DFT code divides it among the atoms, and another division would give other shares.", "zero_of_the_shifts": "The blank only adds HfO₂ to HfO₂, which should shift nothing, yet its vacuum step lies 0.21 ± 0.05 V from that of the stack with no layer, for an unknown cause. So the zero of these shifts is unsure by about that much, and those from the blank were mostly more negative than the measured ones. This layer's mean shift is negative from the blank and positive from the stack with no layer, so the calculation doesn't show which way it moves a threshold.", "threshold_shift_of_all_cells_V": {"mean": -0.202, "standard_error": 0.075, "cells": 128, "mean_from_the_stack_with_no_layer": 0.011}, "r2SCAN": {"vacuum_step_hafnia_less_silica_eV": -1.794, "slab_gap_eV": 2.88, "highest_filled_state_shares": {"O": 0.95, "Si": 0.01, "Hf": 0.03, "V": 0.0, "Y": 0.0}, "lowest_empty_state_shares": {"O": 0.29, "Si": 0.02, "Hf": 0.0, "V": 0.68, "Y": 0.01}, "threshold_shift_V": -0.085, "largest_force_left_eV_per_angstrom": 0.058, "dopants": {"V": {"effective_coordination_number": 3.84, "oxygen_bond_angstrom": 1.701, "share_of_its_oxygens_on_Si": 0.5, "share_of_its_oxygens_on_Hf": 0.25}, "Y": {"effective_coordination_number": 5.8, "oxygen_bond_angstrom": 2.275, "share_of_its_oxygens_on_Si": 0.15, "share_of_its_oxygens_on_Hf": 0.69}}, "Si_O_Si_bridges": 44, "oxygens_on_one_Si": 8, "O_O_bonds": 0}, "structure_from_the_learned_potentials": {"cell_angstrom": [10.5, 10.5, 28.0], "elements": "O Si Si O O Si Si O O Si O O O O O O Si Si O O O O O Si O O O O O Si O O Si Si Si O O O O O Si O Si O O Si O Si O O O O O O Si Si Si O Si O Si O O O O O Si Si Si O O O O O Hf O O O O O Hf O Hf O Hf O O O O Hf O O O O O Hf O Hf Hf O Hf O O Hf Hf O O O O Hf O O Hf O O Hf Hf O Hf Hf O Hf Hf O O O Hf O O O O Hf O Hf O O Hf Hf O O O O O O O O O O V O V O Y O Y O", "tags": "100010010110110111110011000011111010011100101100100110011100101100100111222212212121221211222221122221211212112212211212111111212112211222111111111111111111", "positions_angstrom": [[1.421, 3.608, 10.76], [0.858, 0.258, 6.536], [0.683, 7.931, 6.188], [0.767, 7.976, 7.818], [10.318, 5.689, 10.521], [5.648, 7.048, 6.443], [1.409, 3.101, 6.601], [10.21, 4.66, 14.875], [6.904, 7.275, 5.39], [3.488, 0.948, 11.403], [0.769, 8.368, 12.037], [8.52, 2.298, 8.064], [4.773, 0.049, 11.051], [6.524, 1.476, 9.716], [2.857, 6.079, 7.908], [2.462, 10.382, 12.048], [1.219, 4.644, 14.267], [6.311, 0.158, 10.625], [9.508, 10.268, 12.253], [2.162, 8.87, 9.898], [10.346, 3.455, 6.343], [1.143, 9.414, 5.654], [3.866, 2.21, 12.381], [9.865, 8.927, 11.424], [4.306, 6.373, 5.787], [8.108, 4.556, 6.842], [7.948, 8.412, 7.475], [8.141, 2.042, 5.59], [8.249, 5.088, 11.868], [7.605, 2.58, 9.338], [6.705, 4.974, 17.016], [2.251, 6.054, 10.446], [4.573, 6.786, 11.725], [8.178, 8.204, 5.854], [8.014, 3.484, 11.915], [1.36, 10.481, 8.059], [1.685, 6.778, 5.66], [2.928, 1.597, 10.033], [6.558, 9.449, 9.533], [2.435, 5.066, 15.218], [8.206, 0.493, 6.144], [6.148, 6.028, 7.591], [8.814, 6.168, 10.76], [6.993, 0.261, 7.239], [1.185, 5.338, 12.793], [2.239, 8.837, 11.528], [1.627, 2.932, 8.188], [8.802, 3.104, 6.667], [10.098, 9.358, 9.851], [5.395, 8.51, 7.172], [6.852, 3.969, 9.093], [8.166, 6.098, 9.263], [4.67, 6.532, 10.082], [9.749, 0.4, 6.658], [2.838, 5.842, 6.314], [2.401, 3.045, 9.591], [8.413, 0.729, 13.002], [3.408, 7.868, 12.057], [6.639, 9.308, 7.907], [1.596, 1.596, 5.968], [1.156, 5.152, 11.203], [2.412, 4.269, 6.028], [4.221, 5.228, 12.277], [8.613, 2.828, 10.563], [9.667, 7.594, 5.665], [8.064, 9.692, 5.149], [3.426, 5.72, 9.392], [0.899, 9.18, 8.909], [7.376, 5.182, 8.159], [5.901, 7.244, 12.488], [8.794, 7.681, 11.385], [3.646, 4.098, 9.42], [4.476, 6.459, 21.039], [4.146, 8.209, 22.85], [2.997, 9.959, 22.424], [6.954, 4.709, 22.804], [5.516, 4.833, 19.296], [9.399, 8.212, 22.848], [6.997, 9.962, 20.845], [5.423, 2.858, 17.226], [0.333, 1.209, 21.318], [8.189, 5.107, 18.964], [5.59, 4.708, 21.326], [4.632, 7.867, 15.138], [3.0, 2.959, 22.422], [1.702, 4.714, 22.8], [0.874, 2.609, 16.736], [7.003, 6.453, 20.843], [6.365, 3.38, 11.959], [6.844, 9.822, 18.728], [4.473, 2.959, 21.031], [4.472, 9.962, 21.04], [9.724, 6.463, 21.035], [1.701, 1.209, 22.79], [9.398, 4.714, 22.851], [8.722, 8.459, 16.546], [3.113, 1.782, 18.848], [8.253, 6.46, 22.428], [5.588, 1.211, 21.329], [9.396, 1.205, 22.846], [8.251, 2.96, 22.433], [5.507, 10.033, 17.215], [1.748, 2.963, 20.838], [1.54, 2.928, 18.693], [3.332, 6.128, 19.085], [7.003, 2.96, 20.846], [3.446, 2.017, 15.849], [9.724, 2.963, 21.042], [0.534, 1.085, 19.071], [6.495, 7.372, 14.422], [9.717, 9.959, 21.029], [6.957, 8.209, 22.796], [8.518, 4.827, 15.886], [1.748, 9.956, 20.837], [1.752, 6.459, 20.838], [6.924, 3.397, 18.419], [9.74, 6.368, 18.809], [4.142, 1.214, 22.85], [6.639, 6.483, 18.436], [3.0, 6.458, 22.426], [0.323, 8.079, 19.268], [4.368, 1.183, 17.523], [1.344, 9.669, 18.421], [8.571, 2.417, 13.0], [0.429, 4.746, 19.216], [1.022, 0.648, 15.034], [0.338, 4.713, 21.323], [8.216, 7.898, 18.717], [1.704, 8.211, 22.795], [4.603, 6.405, 17.547], [7.26, 5.573, 14.59], [8.251, 9.959, 22.426], [6.954, 1.214, 22.805], [4.341, 8.396, 16.978], [5.556, 8.202, 19.191], [4.144, 4.705, 22.845], [0.337, 8.213, 21.32], [5.586, 8.21, 21.326], [8.212, 8.306, 14.676], [6.045, 1.2, 19.119], [8.406, 3.013, 16.99], [8.174, 10.297, 17.396], [9.413, 6.464, 16.806], [6.722, 7.731, 16.719], [2.842, 4.486, 18.156], [7.112, 0.324, 12.036], [1.492, 3.024, 13.94], [0.03, 9.476, 16.95], [1.794, 2.04, 15.33], [8.447, 0.521, 14.583], [4.84, 3.654, 12.714], [2.976, 10.03, 17.251], [9.539, 1.124, 16.307], [2.684, 7.809, 18.322], [4.292, 4.53, 16.265], [5.101, 3.708, 14.31]]}, "structure_after_r2SCAN": {"cell_angstrom": [10.5, 10.5, 28.0], "elements": "O Si Si O O Si Si O O Si O O O O O O Si Si O O O O O Si O O O O O Si O O Si Si Si O O O O O Si O Si O O Si O Si O O O O O O Si Si Si O Si O Si O O O O O Si Si Si O O O O O Hf O O O O O Hf O Hf O Hf O O O O Hf O O O O O Hf O Hf Hf O Hf O O Hf Hf O O O O Hf O O Hf O O Hf Hf O Hf Hf O Hf Hf O O O Hf O O O O Hf O Hf O O Hf Hf O O O O O O O O O O V O V O Y O Y O", "tags": "100010010110110111110011000011111010011100101100100110011100101100100111222212212121221211222221122221211212112212211212111111212112211222111111111111111111", "positions_angstrom": [[1.377, 3.443, 10.73], [0.858, 0.258, 6.536], [0.683, 7.931, 6.188], [0.767, 7.976, 7.818], [10.266, 5.557, 10.544], [5.648, 7.048, 6.443], [1.409, 3.101, 6.601], [9.969, 4.083, 14.765], [6.904, 7.275, 5.39], [3.419, 0.844, 11.316], [0.717, 8.32, 12.037], [8.52, 2.298, 8.064], [4.713, -0.03, 10.974], [6.45, 1.466, 9.653], [2.857, 6.079, 7.908], [2.427, 10.304, 12.045], [0.973, 4.048, 14.172], [6.246, 0.141, 10.556], [9.418, 10.225, 12.219], [2.145, 8.814, 9.901], [10.346, 3.455, 6.343], [1.143, 9.414, 5.654], [3.742, 2.149, 12.25], [9.823, 8.886, 11.407], [4.306, 6.373, 5.787], [8.108, 4.556, 6.842], [7.948, 8.412, 7.475], [8.141, 2.042, 5.59], [8.169, 5.023, 11.839], [7.569, 2.557, 9.322], [6.399, 4.165, 16.834], [2.182, 5.905, 10.488], [4.485, 6.672, 11.722], [8.178, 8.204, 5.854], [7.908, 3.426, 11.922], [1.36, 10.481, 8.059], [1.685, 6.778, 5.66], [2.885, 1.47, 9.933], [6.563, 9.418, 9.521], [2.178, 4.326, 15.18], [8.206, 0.493, 6.144], [6.148, 6.028, 7.591], [8.783, 6.107, 10.759], [6.993, 0.261, 7.239], [1.043, 4.954, 12.816], [2.192, 8.759, 11.529], [1.627, 2.932, 8.188], [8.802, 3.104, 6.667], [10.093, 9.344, 9.849], [5.395, 8.51, 7.172], [6.852, 3.969, 9.093], [8.168, 6.092, 9.252], [4.59, 6.454, 10.088], [9.749, 0.4, 6.658], [2.838, 5.842, 6.314], [2.396, 2.953, 9.575], [8.276, 0.64, 12.96], [3.35, 7.78, 12.063], [6.639, 9.308, 7.907], [1.596, 1.596, 5.968], [1.084, 4.962, 11.21], [2.412, 4.269, 6.028], [4.105, 5.13, 12.313], [8.533, 2.729, 10.601], [9.667, 7.594, 5.665], [8.064, 9.692, 5.149], [3.354, 5.644, 9.397], [0.899, 9.18, 8.909], [7.376, 5.182, 8.159], [5.851, 7.055, 12.452], [8.783, 7.621, 11.369], [3.623, 4.027, 9.431], [4.07, 5.58, 20.884], [3.74, 7.33, 22.695], [2.591, 9.08, 22.269], [6.549, 3.83, 22.648], [5.12, 4.004, 19.118], [8.993, 7.333, 22.692], [6.591, 9.084, 20.689], [5.157, 1.992, 17.058], [-0.072, 0.33, 21.162], [7.795, 4.268, 18.858], [5.184, 3.83, 21.17], [4.361, 7.175, 14.965], [2.594, 2.08, 22.266], [1.296, 3.836, 22.645], [0.53, 1.896, 16.577], [6.597, 5.574, 20.687], [6.255, 3.338, 11.884], [6.45, 8.951, 18.568], [4.067, 2.08, 20.876], [4.066, 9.083, 20.884], [9.319, 5.584, 20.879], [1.295, 0.33, 22.635], [8.992, 3.836, 22.695], [8.498, 7.668, 16.562], [2.76, 0.957, 18.674], [7.847, 5.581, 22.272], [5.182, 0.333, 21.173], [8.99, 0.326, 22.69], [7.846, 2.082, 22.277], [5.161, 9.218, 17.026], [1.342, 2.084, 20.682], [1.184, 2.096, 18.55], [3.018, 5.337, 18.933], [6.598, 2.081, 20.69], [3.104, 1.327, 15.704], [9.318, 2.084, 20.886], [0.156, 0.25, 18.887], [6.306, 6.83, 14.401], [9.312, 9.081, 20.874], [6.551, 7.33, 22.64], [8.22, 4.034, 15.676], [1.342, 9.078, 20.682], [1.346, 5.58, 20.682], [6.628, 2.579, 18.253], [9.375, 5.485, 18.696], [3.736, 0.335, 22.694], [6.28, 5.645, 18.278], [2.594, 5.58, 22.27], [-0.056, 7.223, 19.095], [4.026, 0.37, 17.355], [1.046, 8.818, 18.31], [8.382, 2.346, 13.051], [0.007, 3.845, 19.071], [0.719, -0.018, 14.863], [-0.067, 3.835, 21.168], [7.845, 7.04, 18.646], [1.299, 7.332, 22.639], [4.237, 5.6, 17.352], [7.111, 5.034, 14.434], [7.846, 9.08, 22.271], [6.548, 0.335, 22.65], [3.978, 7.6, 16.795], [5.144, 7.332, 19.042], [3.739, 3.826, 22.689], [-0.068, 7.334, 21.164], [5.18, 7.332, 21.17], [7.954, 7.867, 14.73], [5.596, 0.293, 18.996], [8.132, 2.235, 16.916], [7.883, 9.489, 17.372], [9.042, 5.622, 16.717], [6.407, 6.976, 16.636], [2.464, 3.687, 18.09], [7.018, 0.296, 11.962], [1.145, 2.422, 13.773], [-0.234, 8.694, 16.81], [1.455, 1.391, 15.145], [8.195, 0.296, 14.503], [4.733, 3.536, 12.648], [2.63, 9.23, 17.091], [9.276, 0.351, 16.305], [2.335, 7.019, 18.198], [3.978, 3.683, 16.212], [4.974, 3.403, 14.242]]}, "run_times": ["melt and quench of 2 cells with the learned potential PET-MAD, 64 runs (156 atoms): 1,928 to 7,287 s each on 4 vCPUs (AMD EPYC, Intel Xeon).", "r²SCAN relaxation, 128 runs (156 atoms): 80 to 894 s each on 16 vCPUs (AMD EPYC, Intel Xeon).", "HSE06 single point, 4 runs (156 atoms): 507 to 569 s each on 16 vCPUs (AMD EPYC)."]}